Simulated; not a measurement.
{"formula": "Ta4Sb", "space_group": "I4/m", "property": "plasma frequency and Fermi velocity", "method": {"name": "r²SCAN", "program": "The DFT code and BoltzTraP2 26.3.1", "known_error": "In our tests on 28 metals, its plasma frequencies missed the measured ones by 13% in the median and were mostly too high, most of all in the magnets Fe and FeSn, at 1.7 and 2.6 times the measured."}, "notes": ["BoltzTraP2 interpolated the bands from 2256 irreducible k-points. The sums over the Fermi surface are at 300 K, without spin–orbit coupling. The plasma frequency is Drude's, unscreened. All electrons are taken to have one mean free path λ, which isn't calculated. Correlations that make electrons heavier are left out."], "structure": {"cell": {"a": 7.298, "c": 3.488}, "sites": [["Ta", "8h", 0.1915, 0.3968, 0], ["Sb", "2a", 0, 0, 0]], "relaxed_in": "r²SCAN", "starting_structure": "a calculated one from the Alexandria database"}, "values": {"plasma_frequency_eV": 3.03, "rms_fermi_velocity_1e5_m_per_s": 3.29, "resistivity_times_mean_free_path_1e-16_ohm_m2": 18.7, "lowest_plasma_frequency_eV": 2.24, "highest_plasma_frequency_eV": 4.19, "resistivity_times_mean_free_path_along_best_axis_1e-16_ohm_m2": 9.9, "resistivity_times_mean_free_path_along_worst_axis_1e-16_ohm_m2": 33.9}, "ground_state": {"method": "r²SCAN", "program": "dft", "energy_above_hull_meV_per_atom": 108, "magnetic_order": "none"}, "notes_on_the_results": {"notes": ["The plasma frequency is 2.24 eV in the ab plane and 4.19 along c, with a root mean square of 3.03. On their own k-mesh, these sums have 0.61 states per eV and atom at the Fermi level.", "The resistivity times λ is 33.9 × 10⁻¹⁶ Ω m² in the ab plane and 9.90 along c, with a harmonic mean of 18.7."]}, "run_times": {"this_property": ["r²SCAN single point with band energies, 5 runs (5 atoms, 648 k-points): from 11 s (bands at 143 k-points) to 29 s (bands at 320 k-points) on 4 vCPUs (Intel Xeon), summing to 98 s.", "r²SCAN single point with band energies, 2 runs (5 atoms, 648 k-points): 5 s (bands at 860 k-points) and 28 s (bands at 2,256 k-points) on 16 vCPUs.", "BoltzTraP2, band interpolation and Boltzmann transport, 4 runs (5 atoms, 4 bands): from 4 s (143 irreducible k-points) to 24 s (2,256 irreducible k-points) on 4 vCPUs (Intel Xeon), summing to 38 s.", "Together these used 18 vCPU-minutes."]}}